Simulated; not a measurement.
{"formula": "Ti6AlSn", "space_group": "P-6m2", "property": "relaxed structure and formation energy", "method": {"name": "r²SCAN", "program": "dft", "known_error": "On alloys and other crystals with few anions or none in our tests, it missed measured formation enthalpies by 0.05 eV per atom and volumes by 1.5% on average. Its competing phases and elements may have used any of our builds. Put on one zero, their energies agreed within 0.13 meV per atom in nine of ten, but about one magnetic run in fifty ended in another state."}, "notes": ["A learned potential took the relaxation's first steps, and DFT finished it. No distortion of lower symmetry was looked for, except any that an order of spins or orbitals brings, so the crystal may be unstable against one.", "The values with spin–orbit coupling rest on a further run, with no atom moved. All the others leave it out.", "The hull is built from a list of measured and predicted phases of these elements, in the same method. Most of those were relaxed by a learned potential and then loosely by DFT, which in a few left the potential's cell as it was.", "In our tests the cohesive energies of 22 transition metals missed by 0.4 eV per atom on average, and a compound carries its elements' errors in proportion.", "The states at the Fermi level are averaged over about 0.1 eV.", "A label such as Ti1 counts that element's sites, in the structure's order.", "The formation energy is relative to ω-Ti (lower in r²SCAN than its usual form), fcc Al and grey Sn.", "Our list of phases has no other structure of this formula, so none was compared.", "r²SCAN puts grey tin, the reference for Sn, about 0.1 eV per atom too far below white tin, the metal (against the real difference in Mehl et al., arXiv:2010.07168). So a metal's formation energy can be about 0.1 eV too high for each Sn atom, as our fit to measured intermetallics also finds, with a wide scatter. That changes its energy above the hull only where elemental Sn is a competing phase."], "values": {"formation_energy_eV_per_atom": -0.299, "energy_above_hull_meV_per_atom": 21, "cohesive_energy_eV_per_atom": 4.67, "band_gap_eV": 0.0, "states_at_fermi_level_per_eV_per_atom": 0.67, "unenhanced_sommerfeld_coefficient_mJ_per_K2_per_mol_of_atoms": 1.57, "density_g_per_cm3": 5.21, "volume_Å3_per_atom": 17.25, "magnetic_order": "none", "list_of_orders": [{"order": "spins opposed in all of the Ti1–Ti2 pairs at 4.09 Å (0.3 μB on only 1/3 of the Ti)", "energy_meV_per_magnetic_atom": -0.6}, {"order": "no moments", "energy_meV_per_magnetic_atom": 0}], "formation_energy_with_spin_orbit_eV_per_atom": -0.299, "band_gap_with_spin_orbit_eV": 0.0, "states_at_fermi_level_with_spin_orbit_per_eV_per_atom": 0.66, "dimensions_of_bonding": 3, "is_polar": false, "nearest_neighbours_Å": {"Ti–Al": 2.87, "Ti–Ti": 2.87, "Ti–Sn": 2.89}, "neighbours": {"Ti1": "2 Sn at 2.89 Å, 8 Ti (4 at 2.89, 2 at 2.91 and 2 at 2.92 Å) and 2 Al at 2.91 Å [anticuboctahedron]", "Ti2": "8 Ti (2 at 2.87, 4 at 2.89 and 2 at 2.96 Å), 2 Al at 2.87 Å and 2 Sn at 2.91 Å [anticuboctahedron]", "Al": "12 Ti (6 at 2.87 and 6 at 2.91 Å) [anticuboctahedron]", "Sn": "12 Ti (6 at 2.89 and 6 at 2.91 Å) [anticuboctahedron]"}, "lowest_mixture_of_other_formulas": [{"formula": "Ti3Al", "space_group": "P6_3/mmc", "share_of_atoms": 0.5, "formation_energy_eV_per_atom": -0.296, "structure_is_from": "the Materials Project"}, {"formula": "Ti3Sn", "space_group": "Pm-3n", "share_of_atoms": 0.5, "formation_energy_eV_per_atom": -0.344, "structure_is_by_analogy": true}], "energy_above_that_mixture_meV_per_atom": 21}, "structure": {"cell": {"a": 5.824, "c": 4.697}, "sites": [["Ti", "3j", 0.5003, 0.4997, 0], ["Ti", "3k", 0.8358, 0.1642, 0.5], ["Al", "1a", 0, 0, 0], ["Sn", "1d", "1/3", "2/3", 0.5]], "relaxed_in": "r²SCAN", "before_relaxation": {"source": "a calculated one from the Open Quantum Materials Database", "space_group": "P-6m2", "cell": {"a": 5.818, "c": 4.695}, "sites": [["Ti", "3j", 0.5017, 0.4983, 0], ["Ti", "3k", 0.8351, 0.1649, 0.5], ["Al", "1a", 0, 0, 0], ["Sn", "1d", "1/3", "2/3", 0.5]]}}, "notes_on_the_results": {"notes": ["The relaxed crystal is itself among the listed phases, one from OQMD.", "No state is clearly lower than this one, of those found from eight collinear starts. The list's distances and energies, per magnetic atom, are from rougher runs with fewer k-points, on the structure relaxed from parallel spins. With the two compared states relaxed and with the full k-points, the lowest of them lies 0.2 meV per magnetic atom below this state, which is too little to count. The atoms that count as magnetic here are 1/3 of the Ti."]}, "run_times": {"relaxation_and_ground_state": ["The learned potential PET-MAD, first guess at the structure, which DFT may not use (8 atoms): 10 s on 4 vCPUs (AMD EPYC).", "r²SCAN single point, 11 runs: from 9 s (8 atoms, 288 k-points, light settings) to 2.3 min (8 atoms, 1,100 k-points, spin-polarised) on 4 vCPUs (AMD EPYC), summing to 8.6 min.", "r²SCAN single point, 4 runs (16 atoms, spin-polarised): from 29 s (144 k-points, light settings) to 85 s (550 k-points) on 16 vCPUs (AMD EPYC), summing to 3.1 min.", "r²SCAN relaxation (8 atoms, 392 k-points, 5 steps): 20 s on 4 vCPUs (AMD EPYC).", "r²SCAN single point with band energies (8 atoms, 441 k-points, bands at 148 k-points): 22 s on 4 vCPUs (AMD EPYC).", "r²SCAN single point with density of states (8 atoms, 150 k-points, 1,200-point k-mesh for the density of states): 15 s on 4 vCPUs (AMD EPYC).", "r²SCAN+SOC single point with density of states (8 atoms, 150 k-points, 1,200-point k-mesh for the density of states): 20 s on 16 vCPUs (AMD EPYC).", "Together these used 93 vCPU-minutes."]}}